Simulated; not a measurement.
{"fragment": "H2", "formula": "H2", "covered_by": "(Cp)*, 4 in the cell, or 2.5 a nm²", "abbreviations": {"Cp": "cyclopentadienyl, C5H5"}, "face": "Rh(111)", "about": "Part of a network of reactions for the thermal atomic layer deposition of Rh on itself. The slab was cut from the crystal at rev-vdW-DF2's lattice (a = 3.811 Å), and is 6.6 Å thick, with its lowest 50% of atoms held. In rev-vdW-DF2's tests of this slab with Cl, CO and an adatom, a finer k-mesh than the energies' moved an energy of adsorption by up to 0.01 eV (0.6%), a wider cell (where the site was the same) by 0.04 eV (2.1%), and more held layers by 0.06 eV (3.0%), where the percentages are of those energies' mean size. The clean slab has no moment in rev-vdW-DF2, but r²SCAN+rVV10 has a magnetic state that is 3 meV an atom lower, which isn't used.", "method": "Plane-wave PAW DFT in our DFT code. rev-vdW-DF2 made the structures and vibrations, from starts that learned potentials proposed, and r²SCAN+rVV10, optB88-vdW and RPBE are single points on those structures. optB88-vdW is close kin to rev-vdW-DF2, so their agreement shows little. RPBE has no dispersion, so it binds large fragments too weakly, to the slab and to each other. A star marks what is adsorbed. Energies are electronic, with no zero-point energy unless they say so. PET-MAD ran with D3 dispersion. The slab is Rh100, with its lowest 50 atoms held, in a cell of 1.57 nm² by 22.5 Å, with a dipole correction. Its k-mesh is 2×2 shifted for structures and 3×3 for energies, which are extrapolated from a Gaussian smearing of 0.2 eV. Each energy had a search for lower electronic states. rev-vdW-DF2's also tested for a magnet, and the other methods have spin only where it found one. In a bond or a structure the slab's atoms are marked (s) and the layer's (l), and z is from the slab's highest atom under the layer alone. Atoms count as bonded within 1.22 times the sum of their covalent radii plus 0.1 Å, and hollows of different stacking aren't told apart. Wavenumbers are with the slab held still, so by the reduced mass the stretch of a bond to one of its atoms is too low, by up to about half where that atom is much the lighter. The layer is held still too, so the stretch of a heavy atom's bond to one of its light atoms can be several times too low. The layer's copies are spectators, and whatever the equation names is added to them. Every structure has that same count, which stay whole on the slab but are arranged anew, and its energy is taken against the layer alone, as its own search arranged it, which needn't be the lowest way. What is added can squeeze the spectators into the rest of a small cell, which can cost more than on a wide face at this coverage. Only a metal atom that is added, bare or in a complex, may bond to spectators, and not if one of its ligands is their like. Any other bond to one counts as another species, and so as another step. Whether such a layer would form, or last at a process's temperature, isn't tested here.", "the_layer_alone_in_rev-vdW-DF2": {"copies_by_their_bonds": {"C to 1 Rh (×5)": 4}}, "known_errors": ["Against 9 binding energies of H, O and small molecules on Ru, Rh and Ir, derived from measurements, the mean absolute error was 0.33 eV (29% of the mean size) in rev-vdW-DF2, 0.49 (43%) in r²SCAN+rVV10, 0.33 (29%) in optB88-vdW and 0.29 (25%) in RPBE. In rev-vdW-DF2, all of them were too strong. RPBE's error is mostly that of NH₃ and two alkanes, which it binds too weakly or not at all. In rev-vdW-DF2, 7 differences between them of over 0.2 eV (0.61 on average) were 25% off, and 100% had the right sign. So rev-vdW-DF2 missed our pass mark (0.2 eV and 25%, with differences under 50% off and 85% right in sign). Trends between faces are barely tested. No measured case had a halogen, a precursor or a large ligand, or was on Mo or a compound.", "That check is of clean faces. Among spectators only two values were checked, water's binding among O on Ru and CO's barrier to burning among O on Rh (with 0.44 of a layer, against the measured 0.5), and the mean absolute error was 0.18 eV (20% of the mean size) in rev-vdW-DF2, 0.33 (37%) in r²SCAN+rVV10, 0.18 (21%) in optB88-vdW and 0.27 (30%) in RPBE. These are too few for a pass.", "A lower arrangement may exist. A fragment that is no step's reactant has seldom had such a start.", "Of 161 random states and tops on covered faces, a search twice as long from another seed found one lower by over 0.1 eV for 29 (18%), by 1.12 eV at most, and only a higher one for 25. It found one for 1 of the 2 that had none.", "In 14 random cases with no spin in the narrower cells, VASP's r²SCAN+rVV10 gave the saddles' heights over their two ends within 0.008 eV of this program's on average (1.0% of their mean size), and 0.04 eV at worst."], "search": "The learned potential PET-MAD relaxed 56 starts, and then 32 changes to the lowest. The starts brought the free molecule down onto the layer or into a hole in it, or took its poses from the clean face, so a lower form may lie behind a barrier. Some were set aside, as it broke up (4 starts). Another learned potential relaxed the lowest again. DFT relaxed 5 of the proposed structures.", "reaction": "H2(g) → H2*", "its_energy_eV": {"covered": {"rev-vdW-DF2": -0.22, "r²SCAN+rVV10": -0.41, "optB88-vdW": -0.13, "RPBE": 0.12, "range": "0.53 eV, 241% of their mean size (0.28 eV without RPBE)", "signs": "differ, but only by RPBE's"}, "clean": {"rev-vdW-DF2": -0.47, "r²SCAN+rVV10": -0.65, "optB88-vdW": -0.39, "RPBE": -0.22}}, "rise_from_the_clean_face_eV": {"rev-vdW-DF2": 0.24, "r²SCAN+rVV10": 0.25, "optB88-vdW": 0.25, "RPBE": 0.34, "range": "0.10 eV, 37% of their mean size (0.01 eV without RPBE)", "signs": "agree"}, "entrance": "PET-MAD pressed the molecule through the layer onto the slab and lifted it off in several ways, and DFT relaxed only the highest point of the lowest one or two, with the height of its centre held and springs that keep its bonds from stretching far, which can raise it. A point whose layer then moved by over 0.8 Å is passed over, so the easiest way in may be lower. It lay 4.3 Å from the slab, and at -0.05 eV against the free molecule in rev-vdW-DF2. So no clear barrier over the gas was seen, but the potential may hide one further in.", "in_rev-vdW-DF2": {"bonded": "H to 1 Rh (×2)", "bonded_on_the_clean_face": "H to 1 Rh (×2)", "bonds_to_the_slab_Å": {"H1–Rh(s)": [1.66], "H2–Rh(s)": [1.66]}, "own_bonds_Å": {"H1–H2": 0.98}, "bader_charge_e": -0.03, "bader_charges_e": {"H1": -0.01, "H2": -0.02}, "work_function_eV": {"the_layer_alone": 3.81, "with_it": 3.77}, "wavenumbers_cm-1": "199 408 451 511 1807 2074", "to_the_nearest_spectators_Å": ["H2–H(l) 2.32", "H1–H(l) 2.35", "H2–H(l) 3.09"], "structure_Å": "H1 0.00 0.00 1.48; H2 -0.67 -0.72 1.52; Rh(s) -0.39 -0.40 -0.08; H(l) -2.42 0.58 2.33; H(l) 1.71 -1.37 2.32; H(l) -3.28 -2.10 2.44"}, "notes": ["Some of the clean face's values are from a cell of another width."], "doubts": ["Some of these results are doubtful; see the notes after them."], "notes_on_the_results": {"doubts": ["In rev-vdW-DF2 1 of 5 starts of H2* didn't stay as they were. The lowest of those became 2 H*, 0.68 eV below the given state, which may be short-lived.", "On PET-MAD 30 of 40 starts of H2* on the clean face broke up, so it may split as it lands. Its state is only the lowest that stayed whole."]}, "run_times": ["a search for a fragment's layers with the learned potential PET-MAD (160 atoms): 1,438 s on 16 vCPUs (AMD EPYC).", "anneals by molecular dynamics, and relaxations with a learned potential, and not DFT (140 atoms): 98 s on one shared H100.", "relaxations with a learned potential, and not DFT, 2 runs (140 to 142 atoms): 1 to 2 s each on one shared H100.", "rev-vdW-DF2 relaxation of a slab in our DFT code, 10 runs (140 to 142 atoms): 115 to 682 s each on 16 vCPUs (AMD EPYC, Intel Xeon).", "rev-vdW-DF2 single point on a slab in our DFT code, with a search for lower electronic states, 6 runs (140 to 142 atoms): 56 to 2,860 s each on 16 vCPUs (AMD EPYC, Intel Xeon).", "a search for a fragment's poses with the learned potential PET-MAD (102 atoms): 311 s on 16 vCPUs (AMD EPYC).", "a search for a fragment's poses among spectators with the learned potential PET-MAD (142 atoms): 670 s on 16 vCPUs (AMD EPYC).", "r²SCAN+rVV10 single point on a slab in our DFT code, with a search for lower electronic states, 4 runs (140 to 142 atoms): 339 to 797 s each on 16 vCPUs (AMD EPYC, Intel Xeon).", "optB88-vdW single point on a slab in our DFT code, with a search for lower electronic states, 4 runs (140 to 142 atoms): 98 to 133 s each on 16 vCPUs (AMD EPYC).", "RPBE single point on a slab in our DFT code, with a search for lower electronic states, 4 runs (140 to 142 atoms): 66 to 312 s each on 16 vCPUs (AMD EPYC, Intel Xeon).", "rev-vdW-DF2 force constants of an adsorbate by finite differences in our DFT code (142 atoms): 488 s on 16 vCPUs (AMD EPYC).", "rev-vdW-DF2 relaxation with a molecule's height held in our DFT code, with the learned potential PET-MAD choosing the steps, 2 runs (142 atoms): 108 s each on 16 vCPUs (AMD EPYC)."]}